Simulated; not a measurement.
{"formula": "SrFe6Ge6", "space_group": "P6/mmm", "property": "magnetic ground state among collinear orders", "method": {"name": "r²SCAN", "program": "dft", "known_error": "On metals of V to Ni other than oxides and halides in our tests, it told rightly whether a magnet has a net moment or is an antiferromagnet in 82 of 96, made strong magnets' net moments 14% too large on average, and gave moments to 13 of 22 that have no magnetic order. Its competing phases and elements may have used any of our builds. Put on one zero, their energies agreed within 0.13 meV per atom in nine of ten, but about one magnetic run in fifty ended in another state."}, "notes": ["The moments are spins alone, and a site's is that within a sphere whose radius is about 0.4 of its atom's shortest bond.", "A label such as Ge3 counts that element's sites, in the structure's order.", "r²SCAN puts the magnetic metals Cr, Fe and Co too low in energy beside many of their compounds, so one that has been made can seem unstable, most of all where that element is among its competing phases.", "Plain r²SCAN's moments in the antiferromagnetic metals that we tested were about right where the measured ones are large, but 1 to 2 μB too high where those are about 2 μB or less. Plain r²SCAN also gives moments, small or large, to many metals that have no magnetic order."], "caution": "Some of these results are doubtful; see the notes after them.", "structure": {"cell": {"a": 5.181, "c": 8.24}, "sites": [["Sr", "1a", 0, 0, 0], ["Fe", "6i", 0.5, 0, 0.253], ["Ge", "2c", "1/3", "2/3", 0], ["Ge", "2d", "1/3", "2/3", 0.5], ["Ge", "2e", 0, 0, 0.3501]], "relaxed_in": "r²SCAN", "starting_structure": "a guess, made by putting other elements into another crystal's structure, and relaxing or resizing it with learned potentials"}, "values": {"magnetic_order": "antiferromagnetic", "kind_of_order_is_decided_in_this_method": true, "net_moment_μB_per_formula_unit": 0.0, "site_moments_μB": {"Fe": [2.61, -2.61], "Ge3": [0.05, -0.05]}, "list_of_orders": [{"order": "spins opposed in none of the Fe–Fe pairs at 2.59 Å, none at 4.11 Å and all at 4.21 Å", "energy_meV_per_magnetic_atom": -12.1}, {"order": "the ground state's order (spins opposed in none of the Fe–Fe pairs at 2.59 Å, all at 4.11 Å and all at 4.21 Å)", "energy_meV_per_magnetic_atom": -11.3}, {"order": "parallel spins", "energy_meV_per_magnetic_atom": 0}, {"order": "spins opposed in none of the Fe–Fe pairs at 2.59 Å, all at 4.11 Å and none at 4.21 Å", "energy_meV_per_magnetic_atom": 11.6}]}, "ground_state": {"method": "r²SCAN", "program": "dft", "energy_above_hull_meV_per_atom": 102}, "notes_on_the_results": {"notes": ["By their coarse meshes of k-points, the list's energies can be several meV off.", "Spins are parallel out to 2.59 Å, and opposed in all of the Fe–Fe pairs at 4.07 Å and in all at 4.17 Å. The spins form alternating (001) layers, 4.2 Å apart.", "This is the lowest state found from 14 collinear starts. The list's distances and energies, per Fe, are from rougher runs with fewer k-points, on the structure relaxed from parallel spins. With the two compared states relaxed and with the full k-points, this state lies 12.8 meV per Fe below parallel spins. The order that is lowest in the list has no final run to set against this one, so the pattern of the opposed spins is in doubt. The list leaves out further states, from +125 up."]}}